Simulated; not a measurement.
{"film": "amorphous InGaZnO₄ of low density (4.75 g/cm³)", "defect": "an oxygen vacancy", "method": "Plane-wave PAW DFT in VASP 6.6.1, with the potentials In_d, Ga_d_GW, Zn, O and H, at 450 eV, in a periodic amorphous cell of about 72 metal atoms, made self-consistent at the one k-point (¼, ¼, ¼). Each run begins with a rough one in PBEsol, which in a charged cell gives a BRMIX warning, as it starts from neutral atoms. Every run is a single point at a structure that r²SCAN relaxed in our DFT code, in a cell that a learned potential had quenched. A defect's structure is a minimum from a search about one site. It needn't be the lowest there, nor its charge the stable one. The cell has one defect for about 100 O, and a uniform background cancels any charge. Its O are matched to the perfect film's by the least movement, which also names any vacant site, and a distance from the defect is from the nearest of that site and its H. r²SCAN and LAK are meta-GGAs, and HSE06 is a screened hybrid. A shift is a core electron's binding energy, as XPS sees it, less its element's mean in the perfect cell. An initial-state shift has no hole, and is that of the depth of r²SCAN's 1s level, for the metals too. A shift with the hole comes from the cost in total energy of taking an electron from one atom's O 1s, In 3d, Ga 2p or Zn 2p shell and out of the cell, while the valence electrons relax, without spin, and the atoms and the other core electrons are held. That cost less the 1s level's depth is set against its mean over eight O, or two atoms of that metal, drawn at random from the perfect cell, and the difference is added to the initial-state shift. A defect's cell is aligned with the perfect one on the levels of the half of the atoms that lie furthest from the defect. The atoms described are any hydroxyl's O, the nearest metal to any H on metal and, where electrons are trapped, the nearby metal or pair of metals whose spheres gain most s electrons in r²SCAN. Beside an H, those must also match the metals that hold the electrons in our DFT code. If that leaves no O or no metal, the most changed one is added, which is that within 4 Å whose 1s level the defect moves most, up or down. In, Ga and Zn count as bonded to O within 2.65, 2.35 and 2.5 Å, and to H within 2.45, 2.2 and 2.25, and H to O within 1.3.", "film's_making": "The film is modelled by 8 cubic, periodic and stoichiometric cells of 168 atoms, with no surface and no hydrogen of their own. A learned potential cooled each from a melt, at 10 K/ps from 1,900 to 700 K, in a swollen box that it then released, which left it less dense, with wider voids. r²SCAN relaxed the cells to zero pressure, though a cube keeps a shear stress of about 1 GPa, and aged them: it put a vacancy (neutral, and +2) or a proton at each O, or a hydride beside each metal atom, relaxed, undid that and relaxed again, and kept any form that was over 0.04 eV lower with no O–O or metal–metal bond. A wider search can still find lower ones. A sputtered or ALD film isn't made so, and its structure may differ.", "known_errors": "An initial-state shift can have the wrong sign beside a defect: in our first 450 or so defects, r²SCAN's hole added 0.4 to 1.0 eV at a hydroxyl, and took 0.3 to 1.0 eV from a metal with trapped electrons, 0.2 ± 0.1 from a hydride's metal and 0.1 ± 0.2 from an O beside a vacancy. Beside a charged defect that was alone, with no free carriers, the shifts would be roughly 0.2 eV higher for each positive charge and lower for each negative one, which can be 100% of them, and that isn't added. The few drawn atoms leave the zero of the shifts with a hole unsure by about 0.04 eV, or 8% of a shift of 0.5 eV. In five defects' cells, a cutoff of 600 eV or four k-points moved r²SCAN's shifts by at most 0.01 eV, or 2% of their mean size. Between gases, such shifts were within about 5% of those of PySCF with all electrons, though each metal had only two or three gases. No larger cell was tried, and no second code has repeated a film.", "lab_check": "Against hydroxyls' measured O 1s shifts in eight crystalline hydroxides and oxyhydroxides, r²SCAN's were 14% (0.16 eV) off on average, mostly too small, which passes our bar of 25%. LAK's and HSE06's were 12% off. In amorphous InGaZnO₄, ZnGa₂O₄ and ZnAl₂O₄, seven separations of O 1s from a metal's line, less the same in that metal's own oxide, were 92% (0.23 eV) off in r²SCAN, which misses that bar, though the sources themselves scatter by 0.1 to 0.3 eV. The shifts of metal–metal bonds in GaSe and InSe had the right sign and were 33% too small, but are too few for a test. No shift at a vacancy or a hydride was checked.", "series": "XPS shifts: oxygen vacancies in amorphous InGaZnO₄ of low density (4.75 g/cm³)", "cell": {"name": "cell 5, site 150", "atoms_with_no_defect": "In24 Ga24 Zn24 O96", "side_Å": 13.77, "film's_density_g/cm³": 4.75}, "charge": "0", "metals_about_the_vacant_site_in_the_perfect_film": "In2Ga", "atoms_within_4_Å_of_the_defect_or_described_below,_by_their_numbers_in_this_cell,_xyz_in_Å": "the vacant site: 0.00 0.00 0.00; Ga 28: -0.51 0.70 -1.10; In 23: -0.46 -1.49 0.77; In 17: 2.17 -0.43 -0.61; O 133: 0.85 -0.13 -2.36; O 146: 1.71 -1.74 0.96; O 135: 0.26 2.41 -1.25; O 86: -1.12 -0.52 2.53; O 164: -1.13 2.37 1.26; O 78: -2.22 0.89 -1.79; O 157: 2.94 1.35 -0.16; O 132: -1.59 -2.83 -0.48; Ga 34: -1.54 1.23 2.70; Zn 62: 2.11 2.84 -1.26; O 80: -0.25 -3.07 2.35; Ga 27: 2.81 2.28 1.39; O 95: 2.92 -2.00 -1.67; Ga 44: -0.04 3.86 0.92", "atoms": [{"line": "O 1s of atom 133", "is": "the most changed O within 4 Å", "neighbours_(and_how_many_O_each_metal_has)": "Zn at 2.01 Å (4 O), Ga at 2.02 Å (3 O), In at 2.21 Å (5 O), In at 2.21 Å (4 O)", "from_the_defect_Å": 2.51, "in_the_perfect_film": "Ga at 1.90 Å (4 O), Zn at 1.97 Å (4 O), In at 2.16 Å (5 O), In at 2.42 Å (5 O)", "moved_from_there_Å": 0.22, "initial-state_shift_in_r²SCAN_eV": 0.46, "of_which_the_change_from_the_perfect_film_eV": 0.34, "shift_with_the_hole_eV": {"r²SCAN": -0.03, "LAK": -0.06, "HSE06": -0.04}}, {"line": "Ga 2p of atom 28", "is": "a metal with a share of the trapped electrons", "neighbours": "O at 1.85, 1.88 and 2.02 Å; nearest metal In at 2.88 Å", "from_the_defect_Å": 1.4, "in_the_perfect_film": "O at 1.81, 1.82, 1.83 and 1.90 Å; nearest metal In at 3.00 Å", "moved_from_there_Å": 0.46, "s_electrons_gained_in_r²SCAN": 0.08, "initial-state_shift_in_r²SCAN_eV": 0.37, "of_which_the_change_from_the_perfect_film_eV": 0.55, "shift_with_the_hole_eV": {"r²SCAN": -0.27, "LAK": -0.27, "HSE06": -0.29}}, {"line": "In 3d of atom 23", "is": "a metal with a share of the trapped electrons", "neighbours": "O at 2.11, 2.15, 2.20 and 2.24 Å; nearest metal Ga at 2.88 Å", "from_the_defect_Å": 1.74, "in_the_perfect_film": "O at 2.06, 2.11, 2.11, 2.11 and 2.20 Å; nearest metal Zn at 3.11 Å", "moved_from_there_Å": 0.33, "s_electrons_gained_in_r²SCAN": 0.07, "initial-state_shift_in_r²SCAN_eV": 0.17, "of_which_the_change_from_the_perfect_film_eV": 0.45, "shift_with_the_hole_eV": {"r²SCAN": -0.32, "LAK": -0.33, "HSE06": -0.37}}], "other_atoms_within_4_Å": {"columns": "the atom (and its neighbours), its distance from the defect in Å, its initial-state shift in r²SCAN, and the change in that from the perfect film, in eV", "rows": ["In 17 (4 O, was 5 O) 2.29 0.37 0.50", "O 146 (In2Zn2) 2.62 0.00 0.30", "O 135 (GaZn2) 2.73 -0.07 0.10", "O 86 (In2Ga) 2.82 -0.08 0.08", "O 164 (Ga2Zn) 2.91 0.00 0.14", "O 78 (Ga2Zn) 2.98 0.12 -0.10", "O 157 (InGaZn) 3.24 0.41 0.17", "O 132 (In2Zn) 3.28 0.16 -0.17", "Ga 34 (4 O) 3.35 -0.16 -0.03", "Zn 62 (4 O) 3.76 0.56 0.15", "O 80 (In3Zn) 3.87 -0.08 -0.08", "Ga 27 (4 O) 3.88 0.11 0.07", "O 95 (In2Zn) 3.91 -0.03 0.09", "Ga 44 (4 O) 3.96 0.23 0.03"]}, "initial-state_shifts_in_r²SCAN_of_the_cell's_95_O": {"mean_change_from_the_perfect_film_of_the_10_within_4_Å_eV": 0.09, "greatest_eV": {"here": 0.89, "at_the_same_sites_in_the_perfect_film": 0.91}, "number_over_+0.8_eV": {"here": 3, "at_the_same_sites_in_the_perfect_film": 2}}, "mean_seconds_for_one_hole_on_16_vCPUs,_with_the_last_two_starting_from_r²SCAN's_orbitals": {"the start in PBEsol": 307, "r²SCAN": 505, "LAK": 571, "HSE06": 3046}, "run_times": ["r²SCAN ground state, with core levels and field gradients, in VASP, 2 runs (167 to 168 atoms): 758 to 867 s each on 16 vCPUs (Intel Xeon).", "single points with a core hole in r²SCAN, then LAK, then HSE06, in VASP, 3 runs (167 atoms): 3,923 to 4,749 s each on 16 vCPUs (AMD EPYC, Intel Xeon).", "LAK ground state, with core levels and field gradients, in VASP (167 atoms): 849 s on 16 vCPUs (AMD EPYC).", "HSE06 ground state, with core levels and field gradients, in VASP (167 atoms): 4,355 s on 16 vCPUs (AMD EPYC)."]}